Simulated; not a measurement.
{"reaction": "TiI(NMe2)3 → Ti(NMe2)3 + I", "what": "Loss of I from tris(dimethylamido)iodotitanium as a radical, in the gas", "ligands": {"NMe2": "dimethylamido"}, "about": "Each species is calculated as one uncharged molecule in vacuum, in its lowest form found, whatever its form in a real solid, liquid or vapour. Molecules are chosen to fill series, and some have never been made.", "series": ["Loss of I from MI(NMe2)3 as a radical, in the gas", "Loss of X from Ti(NMe2)3X as a radical, in the gas", "Loss of I from TiIZ3 as a radical, in the gas"], "method": {"program": "The DFT code, in Gaussian basis sets, with all electrons and scalar relativity (X2C).", "structures": "Shapes, conformers and spins were searched with the learned potential OrbMol-v2. The lowest few of each spin were then relaxed in PBE0-D3(BJ), which also gave the harmonic vibrations. That used x2c-TZVPPall on C and H, and the energies' basis on other atoms.", "energies": "Single points on those structures, each with a search for lower electronic states, in x2c-TZVPPall (quadruple zeta from K on) with added diffuse functions, and with no counterpoise correction. Open shells are unrestricted, and so is a singlet where that lowers it. Each species has the spin that is lowest in ωB97M-V, which is the main method. ωB97M(2) is a double hybrid. Its second-order term can fail badly for a partly filled d shell, above all in the first row.", "CCSD(T)": "On restricted Hartree–Fock orbitals, in x2c-TZVPPall, plus MP2's change on going to x2c-QZVPPall with added diffuse functions. Hf to Hg instead have cc-pwCVTZ-PP and cc-pwCVQZ-PP, with core potentials. The valence is correlated, with any shells just under it, and the rest is frozen. It isn't extrapolated to a complete basis.", "thermal_terms": "An ideal gas at 1 bar, of rigid rotors with PBE0-D3(BJ)'s unscaled harmonic vibrations. The entropy of modes under about 100 cm⁻¹ is damped by Grimme's formula. Only one conformer counts, so entropies and free energies of floppy molecules are rough. All the methods share these terms, and the spin–orbit shift.", "charges_and_bond_orders": "Intrinsic charges and spin populations come from the DFT code's own form of intrinsic atomic orbitals, and bond orders are Wiberg–Mayer indices in similar orbitals.", "spin_orbit_coupling": "Its shift is that of self-consistent two-component PBE0, in a triple-zeta basis with spin–orbit core potentials on heavy atoms. A light degenerate radical has its first-order lowering instead, and a free F, Cl or Br atom has its hydride's shift plus that lowering (an atom's from the DFT code's built-in PBE atom)."}, "check_against_measurements": "On 30 measured transition metals' bond enthalpies (nearly all to F, Cl or methyl, and none of them to Zr or Hf), ωB97M-V is off by a mean of 18 kJ/mol (4.8%), and passes the marks that were set beforehand. Its changes between like molecules are 23% off, and 47 of the 49 clear ones have the right sign. The other methods' mean errors are PBE0-D3(BJ) 3.7%, r²SCAN-D4 6.2%, ωB97M(2) 5.3%, CCSD(T) 3.8% on 25. CCSD(T)'s leaves out 1 case with a free Cu atom or opposed spins, withheld by a rule made after this check showed that such values can be far off.", "check_of_the_search": "Of 139 random reactions that were searched again, with 2.5 times the effort and other random starts, 0 of 263 species and 2 of 32 saddles came out over 4 kJ/mol lower. The largest fall in a barrier was 41 kJ/mol (13%). The reaction enthalpies moved by a mean of 0.1 kJ/mol (0.04%). That leaves out 1 whose repeat hadn't ended.", "doubts": ["Some of these results are doubtful; see the notes after them."], "products_less_reactants": {"enthalpy_at_298_K_kJ_per_mol": {"ωB97M-V": 315.0, "PBE0-D3(BJ)": 335.1, "r²SCAN-D4": 352.1, "ωB97M(2)": 357.4, "CCSD(T)": 357.6}, "agreement": "The 5 values agree on its sign. They span 43 kJ/mol, or 14% of ωB97M-V's.", "its_parts_kJ_per_mol": {"ωB97M-V electronic energy": 351.0, "spin–orbit shift": -32.0, "PBE0-D3(BJ) zero-point energy": -6.1, "heating to 298 K": 2.0}, "PBE0-D3(BJ)_entropy_at_298_K_J_per_mol_K": 143, "ωB97M-V_Gibbs_energy_at_1_bar_kJ_per_mol": {"298 K": 272, "500 K": 243, "700 K": 214}, "D3(BJ)_dispersion's_part_of_PBE0's_value_kJ_per_mol": 20.0}, "the_broken_bond_in_PBE0-D3(BJ)": {"ligand": "I", "distances_Å": {"Ti–I": 2.66}, "bond_order": 0.75, "relaxed_force_constant_N_per_m": 123, "ligand's_intrinsic_charge_e": -0.5, "ligand's_Bader_charge_e": -0.65, "electronic_energy_to_part_the_unrelaxed_fragments_kJ_per_mol": 403, "their_relaxation_afterwards_kJ_per_mol": {"the rest": -32, "the ligand": 0}}, "ceilings_on_the_rate": {"method": "A rough ceiling, as no path was searched: the equilibrium constant, times the rate at which the two products would rejoin if every collision of hard spheres 5 Å across did so, and at most kT/h. A barrier to rejoining, a change of spin or the need to line up makes the real rate lower, perhaps by powers of ten. It's the forward rate alone, in the high-pressure limit, so a small molecule at a reactor's pressure can be far slower, and a surface far faster. The rates aren't checked against measurements, and an error of 10 kJ/mol changes one 8-fold at 300 °C. The methods share their entropies, whose error can be tenfold too, and isn't in the spread.", "200 °C": {"log10_of_the_rate_per_s": {"ωB97M-V": -17.6, "PBE0-D3(BJ)": -19.9, "r²SCAN-D4": -21.7, "ωB97M(2)": -22.3, "CCSD(T)": -22.3}, "spread_across_methods_in_powers_of_ten": 4.7, "in_ωB97M-V": {"set_by": "the products' parting", "ΔH_kJ_per_mol": 315, "log10_of_the_prefactor_of_exp(−ΔH/RT)_per_s": 17.1}}, "300 °C": {"log10_of_the_rate_per_s": {"ωB97M-V": -11.6, "PBE0-D3(BJ)": -13.4, "r²SCAN-D4": -15.0, "ωB97M(2)": -15.5, "CCSD(T)": -15.5}, "spread_across_methods_in_powers_of_ten": 3.9, "in_ωB97M-V": {"set_by": "the products' parting", "ΔH_kJ_per_mol": 314, "log10_of_the_prefactor_of_exp(−ΔH/RT)_per_s": 17.1}}, "400 °C": {"log10_of_the_rate_per_s": {"ωB97M-V": -7.3, "PBE0-D3(BJ)": -8.9, "r²SCAN-D4": -10.2, "ωB97M(2)": -10.6, "CCSD(T)": -10.6}, "spread_across_methods_in_powers_of_ten": 3.3, "in_ωB97M-V": {"set_by": "the products' parting", "ΔH_kJ_per_mol": 314, "log10_of_the_prefactor_of_exp(−ΔH/RT)_per_s": 17.0}}}, "species": [{"species": "TiI(NMe2)3", "name": "tris(dimethylamido)iodotitanium", "formula": "C6H18IN3Ti", "spin": "singlet", "starts_relaxed": {"by the learned potential": 32, "by DFT, until clearly higher": 1}, "in_PBE0-D3(BJ)": {"bonds_to_the_centre": [{"ligand": "I", "count": 1, "distances_Å": {"Ti–I": 2.66}, "bond_order": 0.75, "relaxed_force_constant_N_per_m": 123, "ligand's_intrinsic_charge_e": -0.5}, {"ligand": "NMe2", "count": 3, "distances_Å": {"Ti–N": 1.868}, "bond_order": 1.08, "relaxed_force_constant_N_per_m": 339, "ligand's_intrinsic_charge_e": -0.23}], "angles_degrees": {"I–Ti–N": [111], "N–Ti–N": [108]}, "centre's_charge_e": {"intrinsic": 1.19, "Bader": 2.02}, "dipole_moment_D": 4.21, "highest_filled_level_eV": -6.49, "orbital_gap_eV": 5.51, "zero_point_energy_kJ_per_mol": 647.0, "entropy_at_298_K_J_per_mol_K": 555, "strongest_harmonic_infrared_bands_[cm⁻¹,km/mol]": [[615, 145], [985, 352], [1300, 141], [2986, 544], [3029, 151]], "atoms_Å": "Ti 0.000 0.000 0.000; I -2.216 1.323 0.644; C -0.209 -2.646 -1.462; N -0.377 -1.803 -0.311; C -1.034 -2.463 0.794; H 0.397 -3.529 -1.221; H 0.294 -2.102 -2.262; H -1.175 -3.005 -1.841; H -2.039 -2.805 0.517; H -0.459 -3.332 1.141; H -1.151 -1.780 1.642; C 1.586 1.461 1.764; N 1.254 0.108 1.381; C 1.897 -0.890 2.189; H 1.290 1.669 2.799; H 2.664 1.650 1.671; H 1.064 2.186 1.129; H 1.615 -1.889 1.856; H 1.622 -0.786 3.248; H 2.990 -0.807 2.126; C -0.128 0.747 -2.682; N 0.766 0.714 -1.547; C 2.048 1.308 -1.810; H -0.328 1.777 -3.005; H 0.288 0.195 -3.535; H -1.094 0.297 -2.430; H 2.564 0.789 -2.629; H 1.949 2.362 -2.102; H 2.682 1.253 -0.925"}}, {"species": "Ti(NMe2)3", "name": "tris(dimethylamido)titanium", "formula": "C6H18N3Ti", "spin": "doublet", "⟨S²⟩_in_ωB97M-V": 0.754, "starts_relaxed": {"by the learned potential": 32, "by DFT, until clearly higher": 1}, "in_PBE0-D3(BJ)": {"bonds_to_the_centre": [{"ligand": "NMe2", "count": 3, "distances_Å": {"Ti–N": 1.912}, "bond_order": 0.94, "relaxed_force_constant_N_per_m": 294, "ligand's_intrinsic_charge_e": -0.37}], "angles_degrees": {"N–Ti–N": [120]}, "centre's_charge_e": {"intrinsic": 1.12, "Bader": 1.73}, "centre's_intrinsic_spin_population": 1.11, "dipole_moment_D": 0.0, "highest_filled_level_eV": -4.65, "orbital_gap_eV": 4.0, "zero_point_energy_kJ_per_mol": 640.9, "entropy_at_298_K_J_per_mol_K": 517, "strongest_harmonic_infrared_bands_[cm⁻¹,km/mol]": [[599, 210], [991, 456], [1292, 172], [2966, 762], [3002, 274]], "atoms_Å": "Ti 0.000 0.000 0.000; C 2.470 1.646 0.042; N 1.031 1.610 0.056; C 0.455 2.928 0.118; H 2.889 0.636 0.031; H 2.859 2.181 -0.837; H 2.869 2.151 0.934; H 0.750 3.463 1.033; H -0.637 2.882 0.096; H 0.770 3.545 -0.736; C -2.789 -0.985 0.243; N -1.807 -0.005 0.630; C -2.342 0.972 1.542; H -2.372 -1.697 -0.473; H -3.659 -0.514 -0.237; H -3.162 -1.555 1.107; H -2.731 0.500 2.455; H -1.574 1.685 1.849; H -3.170 1.542 1.092; C 1.922 -1.640 -1.560; N 0.781 -1.607 -0.683; C 0.298 -2.927 -0.370; H 1.687 -2.147 -2.507; H 2.773 -2.170 -1.108; H 2.254 -0.629 -1.811; H -0.545 -2.882 0.324; H -0.036 -3.466 -1.269; H 1.077 -3.539 0.106"}}, {"species": "I", "name": "iodine atom", "formula": "I", "smiles": "[I]", "spin": "doublet", "⟨S²⟩_in_ωB97M-V": 0.753}], "notes_on_the_results": {"doubts": ["ωB97M-V's reaction energy is 43 kJ/mol below CCSD(T)'s 394 (both electronic), so the main value is unsure."]}, "run_times": ["search over shapes, conformers and spins, with the learned potential OrbMol-v2, 2 runs (28 to 29 atoms): 292 to 570 s each on 4 vCPUs (AMD EPYC).", "PBE0-D3(BJ) relaxations and vibrations, in the DFT code, 2 runs (28 to 29 atoms): 239 to 418 s each on 16 vCPUs (AMD EPYC).", "single points in four functionals, with PBE0's charges and bond orders, in the DFT code, 2 runs (28 to 29 atoms): 211 to 225 s each on 16 vCPUs (AMD EPYC).", "PBE0-D3(BJ) relaxations and vibrations, in the DFT code (1 atoms): 6 s on 4 vCPUs (AMD EPYC).", "single points in four functionals, with PBE0's charges and bond orders, in the DFT code (1 atoms): 7 s on 4 vCPUs (AMD EPYC).", "PBE0 single points without and with spin–orbit coupling, in the DFT code, 2 runs (28 to 29 atoms): 74 to 237 s each on 8 vCPUs (AMD EPYC).", "CCSD(T) in a triple-zeta basis, and MP2 in a quadruple-zeta one, in the DFT code, 2 runs (28 to 29 atoms): 66 to 116 s each on one H200.", "PBE0 single points without and with spin–orbit coupling, in the DFT code (1 atoms): 4 s on 4 vCPUs (AMD EPYC).", "CCSD(T) in a triple-zeta basis, and MP2 in a quadruple-zeta one, in the DFT code (1 atoms): 5 s on 4 vCPUs (AMD EPYC).", "PBE0-D3(BJ) single points of the two unrelaxed fragments, in the DFT code (28 atoms): 29 s on 8 vCPUs (AMD EPYC)."]}